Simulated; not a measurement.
{"formula": "Ca2Ta2O7", "space_group": "Fd-3m", "property": "surface energy and band edges", "of": {"face": "(1 1 0)", "termination": "half a plane of O, with half a plane of CaTa at 0.42 Å, half a plane of O at 0.85 Å and CaTaO3 at 2.27 Å beneath it as cut"}, "method": {"name": "r²SCAN on a slab, with HSE06 for the band edges that are marked so", "program": "dft", "known_error": "In our tests on ten faces, ionisation energies were on average 0.4 eV off in HSE06 and 0.8 in r²SCAN, and up to 1.1 and 1.7 too low (MgO), and seven faces' affinities 0.3 and 0.4 eV off on average, and up to 0.9 and 1.2; the surface energy is untested."}, "notes": ["The band edges are the crystal's own, and leave out the face's states in the gap.", "The cut isn't flat, but goes round some atoms.", "The cut breaks 10.4 Ca–O (2.26 to 2.65 Å) and 7.8 Ta–O (1.97 Å) bonds per nm², for the two new faces together.", "The slab is bare and stoichiometric. A learned potential (PET-OMat) chose its cut and starting positions, from which r²SCAN relaxed it, with its middle held. A reconstruction may have been missed.", "The values leave out spin–orbit coupling.", "The remaining notes are on the crystal's structure and ground state.", "A real form can lie above another if it is made at high pressure or temperature. DFT can also misrank two forms, as r²SCAN puts rutile above anatase, and hcp Co above bcc.", "The gap in r²SCAN is typically 20 to 30% too narrow, by our tests."], "values": {"surface_energy_J_per_m2": 1.39, "ionisation_energy_eV": 5.52, "electron_affinity_eV": 2.75, "ionisation_energy_hse06_eV": 6.21, "electron_affinity_hse06_eV": 2.41, "gap_at_face_eV": 2.3, "filled_surface_states_above_valence_top_eV": 0.47, "tensile_surface_stress_averaged_over_directions_N_per_m": 0.7, "outer_atoms_move_out_from_slab_middle_A": {"O": -0.04}}, "structure": {"origin_choice": 2, "cell": {"a": 10.432}, "sites": [["Ca", "16c", 0, 0, 0], ["Ta", "16d", 0.5, 0.5, 0.5], ["O", "8a", 0.125, 0.125, 0.125], ["O", "48f", 0.4326, 0.125, 0.125]], "relaxed_in": "r²SCAN", "starting_structure": "a measured one from the Crystallography Open Database", "slab": {"atoms": 110, "thickness_A": 18.4, "surface_cell": {"a": 7.38, "b": 10.43, "gamma": 90.0}}}, "ground_state": {"method": "r²SCAN", "program": "dft", "energy_above_hull_meV_per_atom": 15, "magnetic_order": "none"}, "notes_on_the_results": {"notes": ["The remaining notes are on the crystal's structure and ground state.", "The crystal lies 15 meV per atom above another structure of this formula, one built by analogy with a form of Ca₂Nb₂O₇, in space group P2_1."]}, "run_times": {"this_property": ["The learned potential PET-OMat, first guess at the structure, which DFT may not use (22 atoms): 8 s on 4 vCPUs (AMD EPYC).", "The learned potential PET-OMat, screening and relaxations of candidate slabs, 5 runs (at most 128 atoms): from 87 s (1 face) to 5.2 min (7 faces) on 16 vCPUs (AMD EPYC), summing to 17 min.", "r²SCAN relaxation in a fixed cell, 5 runs (cell with vacuum): from 3.0 min (66 atoms, 6 k-points, 5 steps) to 90 min (132 atoms, 15 k-points, 8 steps) on 16 vCPUs (AMD EPYC), summing to 2.5 h.", "r²SCAN single point, 16 runs: from 10 s (22 atoms, 99 k-points) to 24 min (176 atoms, 9 k-points, cell with vacuum) on 16 vCPUs, summing to 88 min.", "r²SCAN single point, 6 runs: from 9 s (22 atoms, 48 k-points) to 99 s (66 atoms, 4 k-points, cell with vacuum) on 4 vCPUs (AMD EPYC), summing to 2.7 min.", "r²SCAN single point, 5 runs (cell with vacuum): from 14 min (132 atoms, 64 k-points) to 58 min (176 atoms, 32 k-points) on 32 vCPUs (AMD EPYC), summing to 2.2 h.", "r²SCAN single point with band energies (110 atoms, 6 k-points, bands at 14 k-points, cell with vacuum): 9.4 min on 16 vCPUs (AMD EPYC).", "r²SCAN single point with band energies (22 atoms, 3×3×3 k-mesh, bands at 1 k-point): 4 s on 4 vCPUs (AMD EPYC).", "r²SCAN single point with band energies (132 atoms, 40 k-points, bands at 17 k-points, cell with vacuum): 28 min on 32 vCPUs (AMD EPYC).", "HSE06 single point, 2 runs: 26 s (22 atoms, 3×3×3 k-mesh) and 23 min (66 atoms, 4 k-points, cell with vacuum) on 16 vCPUs (AMD EPYC).", "HSE06 single point (88 atoms, 6 k-points, cell with vacuum): 93 min on 32 vCPUs (AMD EPYC).", "Together these used 211 vCPU-hours.", "These runs were for 6 cuts of its faces together."]}}